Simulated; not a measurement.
{"material": "BaPt4Ge12", "space_group": "Im-3 (204)", "method": "Plane-wave PAW DFT in our DFT code, on a perfect, fully ordered crystal, which may really be disordered, or stable only at another pressure or temperature. The main method, r²SCAN, relaxed it at 0 K within its space group, and searched its primitive cell for a lower electronic or magnetic state. Its Fermi surface is in r²SCAN, PBEsol, LAK (the meta-GGA of Lebeda, Aschebrock and Kümmel), HSE06 and r²SCAN with spin–orbit coupling, all from that structure and any moments, with no further search. Spin–orbit coupling is left out unless it's named. The interpolated bands were cut into sheets at a row of energies, for a thermal mean at 295 K, and Chambers's formula was summed over the electrons' semiclassical orbits on them, without magnetic breakdown. Except in any section on phonons, the scattering isn't calculated. Every state is assumed to have either the same mean free path λ or the same relaxation time, whose size then cancels from the weak-field Hall coefficient. In r²SCAN, PBEsol, LAK, HSE06 and r²SCAN with spin–orbit coupling the sheets are the program's coarser ones, since the run with the usual ones failed. The Hall tensors for assumed scattering in r²SCAN, PBEsol, LAK, HSE06 and r²SCAN with spin–orbit coupling, at 295 K, and any bands' parts of them, come instead from further runs, in which our own code summed the weak-field limit of Chambers's formula over the sheets' triangles, with no orbits. Those sheets were cut at the usual accuracy.", "definitions": "The Hall tensor R is that of E = (R B) × J, and is negative for electrons. Its mean is a third of its trace. The Hall density is 1/|eR|, from that mean, and counts the carriers only for a single round pocket. ρλ is the resistivity times an equal path, and its mean is that of the mean conductivity. The Hall mobility is the size of the mean R over the mean resistivity, so in an anisotropic metal it mixes directions. It's left out where the anisotropy is extreme, or puts it above the mobility for every choice of axes. The ballistic conductance is per area of the named plane. x lies along a, y in the plane of a and b, and z at right angles to both.", "tests": "Our tests, as shares of a Hall tensor's largest component (or of 0.5e-10 m³/C, if that is more), for assumed scattering: in the main method, finer meshes and sheets moved about 4,000 metals' tensors at 0 K by a median 0.3%, about one in 100 by over 10%, and the worst by 56%. Our own sum over the triangles stands in for the orbits where the usual sheets failed, where ρλ differs over tenfold between directions, or where the tensors at 0 and 295 K lie very far apart. In PBEsol, VASP with BoltzTraP2 repeated 131 cells of up to 8 atoms within a median 2.5% for equal paths and 5% for equal times, though a tenth were over about 20% off, and the worst 73%. The finer settings moved the mean transverse magnetoresistance at 100 T nm by a median 0.3% of itself and up to 20%, where it's over 0.001%. HSE06's k-mesh is twice as coarse as the others', and neither it nor the phonons' meshes were tested.", "lab_check": "Our Hall coefficients missed their lab check, which was fixed beforehand for equal paths. In 15 nonmagnetic compounds at room temperature, two of them silicides and none an aluminide, the main method's differed from the measured ones by a median 59%, with one sign wrong, and 5 of 14 elements' signs were wrong too. For equal times the compounds' differed by 57%, with no sign wrong. With the phonons' own scattering they differed by 39%, with no sign wrong, in the 14 that gave a value. Most of the measurements are of films or were read off figures, and three doubtful ones were left out. Other studies of three of our worst misses, which we looked for only afterwards, differ from those used by up to tenfold and lie nearer to ours, so these figures may overstate our errors up to twofold.", "doubts": ["Some of these results are doubtful; see the notes after them."], "with_the_phonons'_scattering": "Its phonons weren't calculated, so its stability is unchecked too.", "Hall_coefficient_at_295_K_for_assumed_scattering_1e-10_m3_C": {"r²SCAN": {"equal_mean_free_paths": 5.01, "equal_relaxation_times": 3.43}, "PBEsol": {"equal_mean_free_paths": 4.46, "equal_relaxation_times": 2.81}, "LAK": {"equal_mean_free_paths": 5.11, "equal_relaxation_times": 3.6}, "HSE06": {"equal_mean_free_paths": 5.66, "equal_relaxation_times": 3.68}, "r²SCAN with spin–orbit coupling": {"equal_mean_free_paths": 4.29, "equal_relaxation_times": 1.07}}, "its_mean_for_equal_paths": {"sign": "All 5 methods with a value have it positive, though they share that assumption.", "range_across_methods_1e-10_m3_C": 1.37, "as_percent_of_their_mean_size": 28.0}, "from_that_mean": {"r²SCAN": {"sign": "as of holes", "Hall_density_1e22_per_cm3": 1.25, "Hall_density_per_atom": 0.243, "Hall_mobility_for_each_nm_of_path_cm2_V_s": 2.58}, "PBEsol": {"sign": "as of holes", "Hall_density_1e22_per_cm3": 1.4, "Hall_density_per_atom": 0.273, "Hall_mobility_for_each_nm_of_path_cm2_V_s": 2.3}, "LAK": {"sign": "as of holes", "Hall_density_1e22_per_cm3": 1.22, "Hall_density_per_atom": 0.238, "Hall_mobility_for_each_nm_of_path_cm2_V_s": 2.66}, "HSE06": {"sign": "as of holes", "Hall_density_1e22_per_cm3": 1.1, "Hall_density_per_atom": 0.215, "Hall_mobility_for_each_nm_of_path_cm2_V_s": 2.86}, "r²SCAN with spin–orbit coupling": {"sign": "as of holes", "Hall_density_1e22_per_cm3": 1.45, "Hall_density_per_atom": 0.283, "Hall_mobility_for_each_nm_of_path_cm2_V_s": 1.98}}, "by_band_in_r²SCAN_for_equal_paths": {"about": "The bands near the Fermi level, upwards in energy, but for those with next to no part. Two that a screw axis sticks together on a face of the zone count as one.", "bands": [{"percent_of_the_conductivity": 1.8, "part_of_the_mean_Hall_coefficient_1e-10_m3_C": 0.521}, {"percent_of_the_conductivity": 5.3, "part_of_the_mean_Hall_coefficient_1e-10_m3_C": 2.14}, {"percent_of_the_conductivity": 54.1, "part_of_the_mean_Hall_coefficient_1e-10_m3_C": 8.36}, {"percent_of_the_conductivity": 23.8, "part_of_the_mean_Hall_coefficient_1e-10_m3_C": -3.27}, {"percent_of_the_conductivity": 11.4, "part_of_the_mean_Hall_coefficient_1e-10_m3_C": -2.0}, {"percent_of_the_conductivity": 3.7, "part_of_the_mean_Hall_coefficient_1e-10_m3_C": -0.742}]}, "magnetoresistance": {"about": "The rise of the resistivity in a field, in % and to no finer than 0.001, for equal paths. It depends only on the field times the path. A mean is over fields and currents along x, y and z. These values have no lab check.", "transverse_mean": {"r²SCAN": {"100 T nm": 5.4, "1000 T nm": 120.0}, "PBEsol": {"100 T nm": 5.3, "1000 T nm": 110.0}, "LAK": {"100 T nm": 5.4, "1000 T nm": 120.0}, "HSE06": {"100 T nm": 5.2, "1000 T nm": 120.0}, "r²SCAN with spin–orbit coupling": {"100 T nm": 3.5, "1000 T nm": 94.0}}, "longitudinal_mean": {"r²SCAN": {"100 T nm": 2.5, "1000 T nm": 35.0}, "PBEsol": {"100 T nm": 2.6, "1000 T nm": 36.0}, "LAK": {"100 T nm": 2.5, "1000 T nm": 34.0}, "HSE06": {"100 T nm": 2.6, "1000 T nm": 36.0}, "r²SCAN with spin–orbit coupling": {"100 T nm": 1.6, "1000 T nm": 31.0}}}, "Fermi_surface": {"r²SCAN": {"rho_lambda_1e-16_ohm_m2": 19.4, "mean_speed_1e5_m_s": 4.57, "ballistic_conductance_1e15_S_m2": {"(001)": 0.382, "(110)": 0.386, "(111)": 0.388}}, "PBEsol": {"rho_lambda_1e-16_ohm_m2": 19.4, "mean_speed_1e5_m_s": 4.57, "ballistic_conductance_1e15_S_m2": {"(001)": 0.382, "(110)": 0.387, "(111)": 0.389}}, "LAK": {"rho_lambda_1e-16_ohm_m2": 19.2, "mean_speed_1e5_m_s": 4.51, "ballistic_conductance_1e15_S_m2": {"(001)": 0.386, "(110)": 0.39, "(111)": 0.391}}, "HSE06": {"rho_lambda_1e-16_ohm_m2": 19.8, "mean_speed_1e5_m_s": 5.11, "ballistic_conductance_1e15_S_m2": {"(001)": 0.375, "(110)": 0.378, "(111)": 0.38}}, "r²SCAN with spin–orbit coupling": {"rho_lambda_1e-16_ohm_m2": 21.7, "mean_speed_1e5_m_s": 4.21, "ballistic_conductance_1e15_S_m2": {"(001)": 0.342, "(110)": 0.344, "(111)": 0.345}}}, "at_0_K": {"Hall_coefficient_1e-10_m3_C": {"r²SCAN": {"equal_mean_free_paths": 9.42, "equal_relaxation_times": 5.03}}, "largest_change_of_a_component_with_finer_meshes_and_sheets_in_r²SCAN": {"equal_mean_free_paths": {"1e-10_m3_C": 0.024, "percent_of_the_largest_component": 0.3}, "equal_relaxation_times": {"1e-10_m3_C": 0.002, "percent_of_the_largest_component": 0.0}}}, "copper_calculated_likewise": {"Hall_coefficient_at_295_K_1e-10_m3_C": {"with_the_phonons'_scattering": {"r²SCAN": -0.399, "PBEsol": -0.389, "RPBE": -0.477}, "equal_mean_free_paths": {"r²SCAN": -0.357, "PBEsol": -0.358, "LAK": -0.35, "HSE06": -0.375}, "equal_relaxation_times": {"r²SCAN": -0.452, "PBEsol": -0.453, "LAK": -0.444, "HSE06": -0.472}}, "transverse_magnetoresistance_at_100_T_nm_percent": {"r²SCAN": 0.027, "PBEsol": 0.027, "LAK": 0.027, "HSE06": 0.028}}, "structure_in_r²SCAN": {"conventional_cell": {"lengths_A": [8.7175, 8.7175, 8.7175], "angles_deg": [90.0, 90.0, 90.0]}, "primitive_vectors_A": [[-4.3587, 4.3587, 4.3587], [4.3587, -4.3587, 4.3587], [4.3587, 4.3587, -4.3587]], "fractional_sites": [["Ba", 0.0, 0.0, 0.0], ["Pt", 0.5, 0.5, 0.5], ["Pt", 0.0, 0.0, 0.5], ["Pt", 0.0, 0.5, 0.0], ["Pt", 0.5, 0.0, 0.0], ["Ge", 0.5087, 0.3569, 0.1517], ["Ge", 0.2052, 0.3569, 0.8483], ["Ge", 0.7948, 0.6431, 0.1517], ["Ge", 0.4913, 0.6431, 0.8483], ["Ge", 0.1517, 0.5087, 0.3569], ["Ge", 0.8483, 0.2052, 0.3569], ["Ge", 0.1517, 0.7948, 0.6431], ["Ge", 0.8483, 0.4913, 0.6431], ["Ge", 0.3569, 0.1517, 0.5087], ["Ge", 0.3569, 0.8483, 0.2052], ["Ge", 0.6431, 0.1517, 0.7948], ["Ge", 0.6431, 0.8483, 0.4913]]}, "notes_on_the_results": {"doubts": ["In HSE06 the program warned of a possible lower state, with a gap or unpaired spins, though true metals can get that warning too. None was searched for."]}, "run_times": ["r²SCAN relaxation of the crystal, with a search for lower electronic states, in our DFT code (17 atoms): 211 s on 32 vCPUs (Intel Xeon).", "r²SCAN Fermi sheets at 295 K, with their orbits in a magnetic field, in our DFT code, in which at least one calculation stopped for want of memory: 133 s on 16 vCPUs (Intel Xeon).", "r²SCAN Fermi sheets at 295 K, with their orbits in a magnetic field, in our DFT code (17 atoms): 65 s on 16 vCPUs (AMD EPYC).", "r²SCAN Fermi sheets at 0 K, with their orbits in a magnetic field, in our DFT code, 2 runs (17 atoms): 47 to 94 s each on 16 vCPUs (AMD EPYC).", "PBEsol Fermi sheets at 295 K, with their orbits in a magnetic field, in our DFT code, in which at least one calculation stopped for want of memory: 226 s on 16 vCPUs (Intel Xeon).", "PBEsol Fermi sheets at 295 K, with their orbits in a magnetic field, in our DFT code (17 atoms): 66 s on 16 vCPUs (Intel Xeon).", "LAK Fermi sheets at 295 K, with their orbits in a magnetic field, in our DFT code, in which at least one calculation stopped for want of memory: 147 s on 16 vCPUs (AMD EPYC 9755).", "LAK Fermi sheets at 295 K, with their orbits in a magnetic field, in our DFT code (17 atoms): 62 s on 16 vCPUs (Intel Xeon).", "HSE06 Fermi sheets at 295 K, with their orbits in a magnetic field, in our DFT code, in which at least one calculation stopped for want of memory: 154 s on 16 vCPUs (AMD EPYC).", "HSE06 Fermi sheets at 295 K, with their orbits in a magnetic field, in our DFT code (17 atoms): 169 s on 16 vCPUs (Intel Xeon).", "r²SCAN with spin–orbit coupling Fermi sheets at 295 K, with their orbits in a magnetic field, in our DFT code, in which at least one calculation stopped for want of memory: 243 s on 16 vCPUs (AMD EPYC).", "r²SCAN with spin–orbit coupling Fermi sheets at 295 K, with their orbits in a magnetic field, in our DFT code (17 atoms): 123 s on 16 vCPUs (Intel Xeon).", "r²SCAN Fermi sheets at 295 K, for the sum over their triangles, in our DFT code (17 atoms): 478 s on 16 vCPUs (AMD EPYC).", "PBEsol Fermi sheets at 295 K, for the sum over their triangles, in our DFT code (17 atoms): 291 s on 16 vCPUs (AMD EPYC).", "LAK Fermi sheets at 295 K, for the sum over their triangles, in our DFT code (17 atoms): 702 s on 16 vCPUs (Intel Xeon).", "HSE06 Fermi sheets at 295 K, for the sum over their triangles, in our DFT code (17 atoms): 1,538 s on 16 vCPUs (Intel Xeon).", "r²SCAN with spin–orbit coupling Fermi sheets at 295 K, for the sum over their triangles, in our DFT code, in which at least one calculation stopped for want of memory: 191 s on 16 vCPUs (Intel Xeon).", "r²SCAN with spin–orbit coupling Fermi sheets at 295 K, for the sum over their triangles, in our DFT code (17 atoms): 520 s on 32 vCPUs (AMD EPYC)."]}